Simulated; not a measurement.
{"formula": "Ba5In4Te4S7", "space_group": "Imm2", "property": "an insulator's gap by GW with its levels iterated, and r²SCAN's screening held", "method": {"name": "evGW₀, starting from the crystal as relaxed in r²SCAN+rVV10", "program": "VASP 6.6.1; our DFT code", "as_run": ["evGW₀, by VASP on top of our DFT code's G₀W₀, on the structure that r²SCAN+rVV10 relaxed in our DFT code, without spin–orbit coupling or phonons. The levels in G are iterated, while the orbitals and the screening stay r²SCAN's."], "by_quantity": ["band gap, least direct gap: evGW₀"], "in_general": "The quasiparticle levels are put back into the Green's function until they reproduce themselves, while the orbitals and the screening stay r²SCAN's. That suits s and p semiconductors, and fails where r²SCAN's bands are poor. Spin–orbit coupling and phonons are left out. On nine simple solids it missed measured gaps, with phonons' effect removed, by 0.1 eV on average and 0.4 at worst. Our DFT code calculates the first step and VASP the further cycles. Our own scripts extrapolate the first step in plane waves and k-points, add the cycles' change, and interpolate onto denser bands."}, "notes": ["evGW₀, by VASP on top of our DFT code's G₀W₀, on the structure that r²SCAN+rVV10 relaxed in our DFT code, without spin–orbit coupling or phonons. The levels in G are iterated, while the orbitals and the screening stay r²SCAN's.", "Convergence: the first step is our DFT code's, extrapolated in its k-mesh and basis, with a remainder that is fitted to higher cutoffs in small cells. What the cycles add to it is VASP's, on 4 k-points with the screening cut off at 100 eV. The numerical error is about ±0.14 eV, its largest part from the cycles' k-mesh."], "structure": {"cell": {"a": 4.391, "b": 39.104, "c": 7.361}, "sites": [["Ba", "2a", 0, 0, 0], ["Ba", "4d", 0, 0.1134, 0.1506], ["Ba", "4d", 0, 0.1846, 0.6505], ["In", "4d", 0, 0.302, 0.6298], ["In", "4d", 0, 0.4458, 0.0092], ["Te", "4d", 0, 0.0893, 0.6524], ["Te", "4d", 0, 0.2407, 0.0633], ["S", "2b", 0, 0.5, 0.1831], ["S", "4d", 0, 0.3418, 0.8835], ["S", "4d", 0, 0.3474, 0.3977], ["S", "4d", 0, 0.4476, 0.6744]], "relaxed_in": "r²SCAN+rVV10", "starting_structure": "a measured one from the Crystallography Open Database"}, "values": {"band_gap_by_evGW₀_in_eV": 2.71, "least_direct_gap_by_evGW₀_in_eV": 2.71}, "notes_on_the_results": {"notes": ["Band gap by evGW₀: 2.71 eV, direct, at Γ.", "Between the two edge states r²SCAN gives a gap of 1.69 eV, one step of GW from it gives 2.58 and evGW₀ gives 2.71.", "One step keeps only the share Z of the correction, 0.78 at the top and 0.80 at the bottom, and iterating the levels restores part of the rest.", "Spin–orbit coupling narrows r²SCAN's gap by 0.07 eV, which isn't included."], "on_the_method": {"caveats": ["The numerical error is about ±0.14 eV, its largest part from the cycles' k-mesh."], "uncertainty_of_the_calculation": {"band gap": "0.14 eV"}}}, "run_times": {"this_calculation": ["Our DFT code, G₀W₀@r²SCAN quasiparticle energies with their ground state, 3 runs (20 atoms): from 67 s (9 k-points, 1,539 bands, 100 eV screening cutoff) to 8.9 min (3 k-points, 3,162 bands, 165 eV screening cutoff) on 16 vCPUs (AMD EPYC), summing to 11 min.", "Our DFT code, G₀W₀@r²SCAN quasiparticle energies with their ground state, 2 runs (20 atoms): 77 s (15 k-points, 1,539 bands, 100 eV screening cutoff) and 6.2 min (3 k-points, 6,136 bands, 260 eV screening cutoff) on 60 vCPUs (AMD EPYC).", "Our DFT code, G₀W₀@r²SCAN quasiparticle energies with their ground state (20 atoms, 3 k-points, 1,539 bands, 100 eV screening cutoff): 1.9 min on 4 vCPUs (Intel Xeon).", "Our DFT code, r²SCAN+rVV10 single point with band energies (20 atoms, 36 k-points, bands at 5 k-points): 13 s on 16 vCPUs (AMD EPYC).", "Our DFT code, r²SCAN single point (20 atoms, 36 k-points): 30 s on 4 vCPUs (AMD EPYC).", "Our DFT code, r²SCAN single point (20 atoms, 80 k-points): 15 s on 16 vCPUs (AMD EPYC).", "Our DFT code, r²SCAN single point with band energies (20 atoms, 36 k-points, bands at 38 k-points): 33 s on 16 vCPUs (AMD EPYC).", "Our DFT code, r²SCAN single point with band energies, 2 runs (20 atoms, 36 k-points): 46 s (bands at 8 k-points) and 62 s (bands at 1 k-point) on 4 vCPUs.", "Our DFT code, r²SCAN+SOC single point with band energies (20 atoms, 36 k-points, with a search for the band edges over many further k-points): 48 s on 16 vCPUs (AMD EPYC)."]}}